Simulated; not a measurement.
{"formula": "Ti8Bi2Sb", "space_group": "C2/m", "property": "electric field gradients and quadrupole couplings", "method": {"name": "r²SCAN", "program": "dft", "known_error": "In our tests on 74 crystals, none a known magnet or with a U, 83 quadrupole couplings lay typically 10% from the measured ones, but small ones can be far off, and in four salts with nearly degenerate d orbitals Fe's Mössbauer splittings were mostly 1.6 to 3 times too large."}, "notes": ["The gradients are for atoms at rest. Vzz is the tensor's principal value of largest size. A coupling is the size of eQVzz/h, for the isotope's tabulated quadrupole moment Q (Stone, IAEA, INDC(NDS)-0833, 2021, and for Bi arXiv:2503.19488). A site's number counts its element's sites in the structure's order. The gradients are calculated with harder PAW data than usual, which can change the gradients at elements other than Bi by about a tenth.", "Spin–orbit coupling is left out, which can move the gradients at and beside Bi and Sb. In our tests it moved some heavy elements' by next to nothing, and Bi's in Bi₂Se₃ by over half.", "The gradients are those of the magnetic state, whose order, uneven filling of the orbitals or slight distortion can give a site a gradient or an asymmetry that the structure's symmetry forbids. Where it makes a site's atoms differ, the largest is given. An NQR line leaves out the hyperfine field of that order, which would split it.", "The remaining notes are on the crystal's structure and ground state.", "r²SCAN can give a metal moments that are too large, or that the real one lacks, and can choose the wrong order."], "caution": "Some of these results are doubtful; see the notes after them.", "values": {"sites": {"Ti1": {"Vzz_1e21_V_per_m2": 3.26, "asymmetry": 0.12, "isotope": "49Ti", "quadrupole_coupling_size_MHz": 19.5, "highest_NQR_line_MHz": 4.17}, "Ti2": {"Vzz_1e21_V_per_m2": 2.26, "asymmetry": 0.02, "isotope": "49Ti", "quadrupole_coupling_size_MHz": 13.5, "highest_NQR_line_MHz": 2.89}, "Ti3": {"Vzz_1e21_V_per_m2": -4.15, "asymmetry": 0.41, "isotope": "49Ti", "quadrupole_coupling_size_MHz": 24.8, "highest_NQR_line_MHz": 5.23}, "Ti4": {"Vzz_1e21_V_per_m2": 1.89, "asymmetry": 0.77, "isotope": "49Ti", "quadrupole_coupling_size_MHz": 11.3, "highest_NQR_line_MHz": 2.27}, "Bi": {"Vzz_1e21_V_per_m2": 8.38, "asymmetry": 0.65, "Vzz_axis": "towards a neighbouring Ti", "isotope": "209Bi", "quadrupole_coupling_size_MHz": 85.5, "highest_NQR_line_MHz": 13.8}, "Sb": {"Vzz_1e21_V_per_m2": -6.82, "asymmetry": 0.96, "isotope": "121Sb", "quadrupole_coupling_size_MHz": 89.5, "highest_NQR_line_MHz": 23.8}}}, "structure": {"cell": {"a": 14.135, "b": 4.638, "c": 7.148, "beta": 117.87}, "sites": [["Ti", "4i", 0.0844, 0, 0.4414], ["Ti", "4i", 0.1749, 0, 0.8956], ["Ti", "4i", 0.3557, 0, 0.8124], ["Ti", "4i", 0.4682, 0, 0.2523], ["Bi", "4i", 0.294, 0, 0.3537], ["Sb", "2a", 0, 0, 0]], "relaxed_in": "r²SCAN", "starting_structure": "a calculated one from the Alexandria database"}, "ground_state": {"method": "r²SCAN", "program": "dft", "energy_above_hull_meV_per_atom": 57, "magnetic_order": "antiferromagnetic"}, "notes_on_the_results": {"notes": ["By Löwdin's projections, Bi's p orbital along the axis of Vzz holds 1.26 electrons, and the two across it 1.30 each on average. These counts move charge from anions to cations, so they compare only between sites with like neighbours, and to about 0.03 electron. In our tests an imbalance of under 0.2 electron followed the gradient poorly.", "At Ti1, Ti2, Ti3, Ti4 and Sb, a coarser mesh of k-points may change the gradient by up to a quarter, or by 0.04 × 10²¹ V/m² where it is small.", "Where the asymmetry is near 1, Vzz's sign and axis say little."]}, "run_times": {"this_property": ["r²SCAN single point with electric field gradients, 2 runs (22 atoms, spin-polarised, 800 eV cutoff): 6.1 min (210 k-points) and 50 min (448 k-points) on 16 vCPUs (AMD EPYC).", "r²SCAN single point (22 atoms, 210 k-points, spin-polarised): 1.7 min on 16 vCPUs (AMD EPYC).", "Together these used 15 vCPU-hours."]}}